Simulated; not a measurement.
{"formula": "YPt5Al2", "space_group": "I4/mmm", "property": "Bader charges", "method": {"name": "r²SCAN, with Bader's analysis of the density", "program": "our DFT code", "known_error": "In our tests on over 100 crystals, our DFT code's and VASP's mean charges of an element differed by 0.01 e in the median, and by about 0.3 e at most, in perchlorates, where our DFT code's match a calculation with all the electrons."}, "notes": ["Sites are numbered by element in the order of the structure's list, and are given only where an element's atoms differ by 0.05 e or more.", "A Bader charge is not an oxidation state: in a salt it's usually smaller, and in an alloy it also counts how the atoms share the space.", "Our own script averages the atoms' charges, and gives any maximum of the density on a bond between two like atoms of a non-metal or metalloid to those atoms.", "Electrons between the atoms, as in an electride, count as an atom's unless the density has a maximum there.", "The values leave out spin–orbit coupling."], "values": {"mean_charges_e": {"Y": 1.82, "Pt": -1.26, "Al": 2.24}, "charges_of_unlike_sites_e": {"Pt1": -0.71, "Pt2": -1.4}, "mean_basin_volumes_Å3": {"Y": 12.6, "Pt": 21.0, "Al": 4.4}}, "structure": {"cell": {"a": 4.095, "c": 15.064}, "sites": [["Y", "2a", 0, 0, 0], ["Pt", "2b", 0, 0, 0.5], ["Pt", "8g", 0, 0.5, 0.1442], ["Al", "4e", 0, 0, 0.2521]], "relaxed_in": "r²SCAN", "starting_structure": "a calculated one from the Materials Cloud three-dimensional crystals database, as copied in the data set Massive Atomic Diversity"}, "ground_state": {"method": "r²SCAN", "program": "our DFT code", "energy_above_hull_meV_per_atom": 0, "magnetic_order": "none"}, "run_times": {"this_property": ["Our DFT code, r²SCAN single point with Bader charges (8 atoms, 800 k-points): 15 s on 4 vCPUs (AMD EPYC)."]}}